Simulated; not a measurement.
{"formula": "Ca6HfS8", "space_group": "Fm-3m", "property": "Seebeck coefficient against doping and temperature", "of": {"carriers": "holes"}, "method": {"name": "Boltzmann equation at a constant relaxation time, on HSE06's bands with spin–orbit coupling, as our own script fitted them to its levels and r²SCAN's", "program": "The DFT code and BoltzTraP2 26.3.1", "known_error": "In our only tests with gaps over 1 eV in r²SCAN, on three oxides and TiCoSb, whose gaps reach 2.2 eV, it fell short of all 14 measured coefficients, typically by a third."}, "notes": ["BoltzTraP2 interpolated the bands from 38 k-points that symmetry leaves distinct, and misses further points near the edges by about 1 meV.", "Each mass is that of one parabolic band with as many holes and the same conductivity or Seebeck coefficient.", "While one sign of carrier conducts, the coefficient depends on how the relaxation time changes with energy, and not on its length. The second set of values has scattering in proportion to the density of states, which in doped crystals missed measurements by more, nearly always falling short, and sometimes had the wrong sign.", "Doping only moves the Fermi level in the static crystal's bands, which is crude at 10²¹ per cm³. Phonon drag and polarons are left out, and whether the crystal can be so doped or so heated isn't calculated.", "The remaining notes are on the crystal's structure and ground state.", "The gap in r²SCAN is typically 20 to 30% too narrow, by our tests."], "caution": "Some of these results are doubtful; see the notes after them.", "values": {"net_doping_per_cm3": [1e+18, 1e+19, 1e+20, 1e+21], "seebeck_coefficient_microvolt_per_K": {"300 K": [563, 366, 182, 70], "600 K": [671, 474, 281, 124], "900 K": [732, 534, 338, 158]}, "seebeck_coefficient_with_scattering_by_density_of_states_microvolt_per_K": {"300 K": [502, 306, 126, 26], "600 K": [597, 399, 208, 60], "900 K": [657, 459, 264, 95]}, "conductivity_over_relaxation_time_1e18_per_ohm_m_s": {"300 K": [0.022, 0.22, 2.1, 17], "600 K": [0.019, 0.19, 1.8, 16], "900 K": [0.016, 0.16, 1.6, 15]}, "fermi_level_below_the_valence_band_top_eV": {"300 K": [-0.1, -0.04, 0.03, 0.17], "600 K": [-0.27, -0.15, -0.03, 0.15], "900 K": [-0.47, -0.29, -0.1, 0.12]}, "conductivity_mass_in_electron_masses": {"300 K": [1.3, 1.3, 1.4, 1.7], "600 K": [1.5, 1.5, 1.5, 1.8], "900 K": [1.7, 1.7, 1.7, 1.9]}, "seebeck_mass_in_electron_masses": {"300 K": [1.7, 1.7, 1.8, 2.4], "600 K": [2.0, 2.0, 2.0, 2.3], "900 K": [2.1, 2.1, 2.1, 2.2]}, "highest_power_factor_over_relaxation_time_1e10_W_per_m_K2_s": {"300 K": 8.4, "600 K": 25, "900 K": 36}, "doping_at_that_power_factor_per_cm3": {"300 K": 1e+21, "600 K": 1e+21, "900 K": 1e+21}, "seebeck_coefficient_at_that_power_factor_microvolt_per_K": {"300 K": 70, "600 K": 126, "900 K": 161}, "with_a_coefficient_of_at_least_100_microvolt_per_K": {"highest_power_factor_over_relaxation_time_1e10_W_per_m_K2_s": {"300 K": 7.6}, "doping_at_that_power_factor_per_cm3": {"300 K": 4e+20}, "seebeck_coefficient_at_that_power_factor_microvolt_per_K": {"300 K": 101}}, "gap_of_these_bands_eV": 3.21}, "structure": {"cell": {"a": 11.3}, "sites": [["Ca", "24d", 0, 0.25, 0.25], ["Hf", "4a", 0, 0, 0], ["S", "8c", 0.25, 0.25, 0.25], ["S", "24e", 0.2283, 0, 0]], "relaxed_in": "r²SCAN", "starting_structure": "a calculated one, made by putting other elements into a structure from the Materials Project or the Crystallography Open Database and relaxing it with the learned potential PET-OMat"}, "ground_state": {"method": "r²SCAN", "program": "dft", "energy_above_hull_meV_per_atom": 0, "magnetic_order": "none"}, "notes_on_the_results": {"notes": ["The bands are r²SCAN's, corrected by a fit to HSE06's own levels at 33 k-points. Near the edges the fit misses a point that is left out of it by about 1 meV, on average.", "The bands have a gap of 3.21 eV, against a gap of 2.61 eV in r²SCAN with spin–orbit coupling.", "Within 0.3 eV of their top, the valence bands have maxima at Γ (one valley, shared by 2 bands) and at Γ (one valley, 0.14 eV lower).", "The highest power factor is sought among the dopings of 10¹⁷ to 10²¹ per cm³ that give the coefficient the carriers' own sign, and leave the Fermi level within 0.5 eV of the gap. At 300 K it is still rising at one of those limits. At 300 K its coefficient is under 100 μV/K in size, so the carriers' own conduction of heat would leave a poor thermoelectric."]}, "run_times": {"this_property": ["r²SCAN+SOC single point with band energies, 4 runs (15 atoms, 3×3×3 k-mesh): from 8 s (bands at 4 k-points) to 22 s (bands at 42 k-points) on 16 vCPUs (AMD EPYC), summing to 55 s.", "r²SCAN+SOC single point with band energies (15 atoms, 3×3×3 k-mesh, bands at 3 k-points): 21 s on 4 vCPUs (AMD EPYC).", "Gaussian-process model of a hybrid's correction to the bands, 3 runs: 1 to 2 s each on 4 vCPUs, summing to 5 s.", "HSE06+SOC single point with band energies, 3 runs (15 atoms, 16 k-points, light settings): from 56 s (bands at 9 k-points) to 68 s (bands at 12 k-points) on 32 vCPUs (AMD EPYC), summing to 3.2 min.", "BoltzTraP2, band interpolation and Boltzmann transport (15 atoms, 13 bands, 38 irreducible k-points): 4 s on 4 vCPUs (Intel Xeon).", "BoltzTraP2, band interpolation and search for valleys (15 atoms, 13 bands, 38 irreducible k-points): 2 s on 4 vCPUs (Intel Xeon).", "Together these used 2.0 vCPU-hours."]}}